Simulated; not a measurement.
{"formula": "FePO4", "space_group": "Cmcm", "property": "orbital make-up of the electronic states", "method": {"name": "r²SCAN+U (U = 2.5 eV on Fe), with Löwdin's projections of the states", "program": "our DFT code", "known_error": "In our tests on eleven compounds of Cr to Ni, VASP's U, which acts on other orbitals than our DFT code's, gave the d states 1 to 9 points more of the valence edge, in one made the lowest empty state another band's, and moved the d states' centre up by up to 0.4 eV and the anion's p down by up to 0.6 in the five where those were compared, while another choice of orbitals often changes a share by 10 to 60% of itself."}, "notes": ["Our DFT code projects the states on free atoms' orbitals, made orthogonal by Löwdin's method, and our own script averages over energy, so counts and shares are approximate.", "A shell's centre is the mean energy of the middle 80% of its filled states, over all its element's atoms, and its marks are the means around their 10% and 90% points. Its count includes its share of the bonds, so a formally empty shell has one too.", "What a shell has below the lowest energy that is counted, as in the 2s bands of N, O and F, is left out, so its count can be short.", "Energies are from the valence-band top, and states are counted down to −12 eV. A shell may have gaps between its marks, so its centre is a mean and needn't be a level. Weight in a distant band can pull a mark far out, and the centre too.", "The U lowers the filled states of the shell that it acts on and raises the empty ones, so these figures depend on its size.", "The shares of the highest filled and the lowest empty state are means over any states that are degenerate with them. Those within 0.3 eV can differ, since a flatter band nearby can outweigh that state.", "The rest of the states lies in shells that aren't named, such as most elements' outer s, or in no orbital, as between the atoms. Most metals' empty p shells aren't projected on, so their neighbours' counts and shares take in part of that weight.", "The remaining notes are on the crystal's structure and ground state.", "In our tests on oxides, the gap in r²SCAN with a U missed measured ones by 0.5 eV on average, and was about as often too wide as too narrow.", "r²SCAN+U can choose the wrong magnetic order, or give one to a crystal that really has none."], "caution": "The crystal's structure or ground state is in some doubt; see the notes after the results.", "values": {"filled_shells": {"Fe 3d": {"electrons_per_atom": 5.6, "centre_eV": -6.03, "lower_mark_eV": -7.8, "upper_mark_eV": -2.1}, "P 3p": {"electrons_per_atom": 1.0, "centre_eV": -5.3, "lower_mark_eV": -7.3, "upper_mark_eV": -2.6}, "O 2p": {"electrons_per_atom": 5.1, "centre_eV": -3.11, "lower_mark_eV": -7.0, "upper_mark_eV": -0.7}}, "shares_within_0.3_eV_of_the_valence_band_top_percent": {"O 2p": 91, "Fe 3d": 7, "the rest": 2}, "shares_within_0.3_eV_of_the_conduction_band_bottom_percent": {"Fe 3d": 92, "O 2p": 7, "P 3p": 1, "the rest": 1}, "shares_of_the_highest_filled_state_percent": {"O 2p": 91, "Fe 3d": 7, "the rest": 1}, "shares_of_the_lowest_empty_state_percent": {"Fe 3d": 96, "O 2p": 2, "the rest": 2}}, "structure": {"cell": {"a": 5.233, "b": 7.805, "c": 6.363}, "sites": [["Fe", "4a", 0, 0, 0], ["P", "4c", 0, 0.3491, 0.25], ["O", "8f", 0, 0.2423, 0.0511], ["O", "8g", 0.2432, 0.4659, 0.25]], "relaxed_in": "r²SCAN+U (U = 2.5 eV on Fe)", "starting_structure": "a calculated one from the Materials Project"}, "ground_state": {"method": "r²SCAN+U", "program": "our DFT code", "energy_above_hull_meV_per_atom": 0, "magnetic_order": "antiferromagnetic"}, "notes_on_the_results": {"notes": ["The remaining notes are on the crystal's structure and ground state.", "In rougher runs, whose k-points may differ, another magnetic order has nearly the lowest one's energy, and a gap in r²SCAN+U that is about 0.3 eV narrower."]}, "run_times": {"this_property": ["Our DFT code, r²SCAN+U single point with density of states (12 atoms, 144 k-points, 1,521-point k-mesh for the density of states, spin-polarised): 55 s on 16 vCPUs (AMD EPYC)."]}}